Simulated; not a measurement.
{"formula": "Sr2YbNbO6", "space_group": "P2_1/c", "property": "a calculation that gave no result", "of": "relaxed structure and ground state", "method": {"name": "HSEsol", "program": "dft", "in_general": "The crystal is relaxed with density functional theory in a plane-wave PAW code, using HSEsol, a hybrid of PBEsol with a quarter of exact exchange at short range, with spin. DFT starts from a learned potential's guess (PET-MAD or PET-OMat) where that lies near the starting structure, and from the starting structure too where the guess goes far. A few collinear magnetic orders are tried wherever a moment survives, and the relaxation keeps the starting symmetry unless such an order lowers it. All this is at 0 K, for perfectly ordered crystals, without zero-point energy, spin–orbit coupling, a Hubbard U or long-range dispersion forces. Here r²SCAN relaxes each crystal first and searches its magnetic orders. HSEsol then relaxes it again on a coarser k-mesh, and its energy is corrected to the usual mesh by the change that r²SCAN shows between the two. In HSE06, where we tested it, that leaves an error of about 2 meV per atom in an insulator, and up to 20 in a metal. Where both functionals give a crystal no moments and a gap of over 0.15 eV, and r²SCAN shows that the coarser mesh displaces its structure, that is corrected in the same way."}, "notes": ["Its times may leave out other runs that it had begun."], "structure": {"relaxed_in": null, "starting_structure": "a measured one from the Crystallography Open Database", "before_relaxation": {"space_group": "P2_1/c", "cell": {"a": 5.791, "b": 5.822, "c": 10.031, "beta": 125.13}, "sites": [["Sr", "4e", 0.2549, 0.0271, 0.7489], ["Yb", "2a", 0, 0, 0], ["Nb", "2d", 0.5, 0, 0.5], ["O", "4e", 0.192, 0.015, 0.262], ["O", "4e", 0.265, 0.699, 0.035], ["O", "4e", 0.338, 0.227, 0.037]]}}, "notes_on_the_results": {"notes": ["The electrons did not reach self-consistency."]}, "run_times": {"this_calculation": ["r²SCAN single point, 2 runs (20 atoms): 37 s (48 k-points, light settings) and 4.5 min (36 k-points, spin-polarised) on 4 vCPUs (Intel Xeon).", "r²SCAN single point, 13 runs (spin-polarised): from 15 s (20 atoms, 48 k-points, light settings) to 3.6 min (20 atoms, 160 k-points) on 16 vCPUs, summing to 18 min.", "r²SCAN relaxation, 2 runs (spin-polarised): 4.6 min (20 atoms, 72 k-points, 7 steps) and 5.1 min (40 atoms, 16 k-points, 6 steps) on 16 vCPUs.", "HSEsol single point, with its SCF unconverged (40 atoms, 12 k-points, spin-polarised): 3.6 min on 32 vCPUs (AMD EPYC).", "HSEsol single point (40 atoms, 12 k-points, spin-polarised): 25 min on 32 vCPUs (AMD EPYC).", "HSEsol single point (20 atoms, 24 k-points, spin-polarised): 19 min on 16 vCPUs (Intel Xeon).", "HSEsol relaxation, with its SCF unconverged, 2 runs (40 atoms, 12 k-points, spin-polarised): 3.4 to 4.1 min each on 32 vCPUs (Intel Xeon).", "Together these used 32 vCPU-hours."]}}